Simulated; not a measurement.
{"formula": "NaI", "space_group": "Fm-3m", "property": "the electronic and static permittivities, Born charges and optical vibrations at Γ", "method": {"name": "the dielectric response, starting from the crystal as relaxed in r²SCAN+D4", "program": "our DFT code", "run_in": "r²SCAN+D4", "as_run": ["Our DFT code calculated the response to a field by perturbation theory in r²SCAN, and the vibrations at Γ from displacements in r²SCAN+D4, for the relaxed crystal."], "by_quantity": ["birefringence: r²SCAN, of the electrons alone, at long wavelengths; in size", "electronic permittivity: r²SCAN", "refractive index: r²SCAN, of the electrons alone, at long wavelengths"], "in_general": "Perturbation theory gives the electronic permittivity and, except in most magnets, the Born charges. Where it can't take the ground state's functional, another stands in. Harmonic vibrations give the ions' part. Against measurements, r²SCAN's electronic permittivity was typically 5% off (HSE06's 2%), at worst 31% high or 66% low, and the top frequency 3%. Across 120 crystals, r²SCAN's static permittivity was typically 4% off below 20, and 21% above. Our DFT code gives the electrons' response and force constants. A repeat uses VASP. Our own scripts take slopes where runs give only forces or Berry phases, impose symmetry and sum rules, find the modes, and apply Gonze and Lee's formulas."}, "notes": ["Our DFT code calculated the response to a field by perturbation theory in r²SCAN, and the vibrations at Γ from displacements in r²SCAN+D4, for the relaxed crystal."], "structure": {"cell": {"a": 6.43}, "sites": [["Na", "4a", 0, 0, 0], ["I", "4b", 0.5, 0.5, 0.5]], "relaxed_in": "r²SCAN+D4", "starting_structure": "a measured one from the Crystallography Open Database"}, "values": {"electronic_permittivity": "3.18 (in r²SCAN)", "static_permittivity": 6.8, "refractive_index": "1.784 (in r²SCAN)", "birefringence": "0 (in r²SCAN)", "lowest_optical_vibration_at_Γ_in_cm⁻¹": 120, "highest_vibration_at_Γ_without_the_longitudinal_shift_in_cm⁻¹": 120, "highest_vibration_at_Γ_with_the_longitudinal_shift_in_cm⁻¹": 175}, "notes_on_the_results": {"notes": ["Electronic permittivity ε∞, with the ions held: 3.18. Well below the gap and above the vibrations, the mean gives a refractive index of 1.784.", "Born charges in e, as means over directions: Na +1.16, I −1.16.", "Static permittivity, with the ions free and the cell held: 6.75. The ions' part comes from the vibration at 120 cm⁻¹, whose kinetic energy is 85% Na and 15% I.", "Optical vibrations at Γ, without the longitudinal shift, in cm⁻¹: 120* (×3). Those marked * are infrared-active. With the field that a long polar wave brings, the highest frequency in any direction is 175 cm⁻¹."]}, "run_times": {"this_calculation": ["Our DFT code, r²SCAN+D4 finite-difference Γ-point phonons with their ground state (2 atoms, 5×5×5 k-mesh): 8 s on 4 vCPUs (Intel Xeon).", "Our DFT code, r²SCAN DFPT permittivity and Born charges with their ground state (2 atoms, 5×5×5 k-mesh, 6×6×6 k-mesh for the field's response in a reduced basis): 19 s on 4 vCPUs (Intel Xeon).", "Together these used 1.8 vCPU-minutes."]}}